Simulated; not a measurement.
{"formula": "Hf4SnTe5", "space_group": "C2/m", "property": "relaxed structure and formation energy", "method": {"name": "r²SCAN+rVV10", "program": "dft"}, "notes": ["The values with spin–orbit coupling rest on a further run, with no atom moved. All the others leave it out.", "The hull is built from a list of measured and predicted phases of these elements, in the same method. Most of those were relaxed by a learned potential and then loosely by DFT, which in a few left the potential's cell as it was.", "In our tests the cohesive energies of 22 transition metals missed by 0.4 eV per atom on average, and a compound carries its elements' errors in proportion.", "The states at the Fermi level are averaged over about 0.1 eV.", "A label such as Hf1 counts that element's sites, in the structure's order.", "The formation energy is relative to hcp Hf, grey Sn and trigonal Te.", "Our list of phases has no other structure of this formula, so none was compared."], "structure": {"cell": {"a": 17.508, "b": 3.993, "c": 8.198, "beta": 101.69}, "sites": [["Hf", "4i", 0.1663, 0, 0.0773], ["Hf", "4i", 0.5036, 0, 0.2439], ["Sn", "2a", 0, 0, 0], ["Te", "2c", 0, 0, 0.5], ["Te", "4i", 0.3325, 0, 0.1836], ["Te", "4i", 0.3314, 0, 0.6673]], "relaxed_in": "r²SCAN+rVV10", "before_relaxation": {"source": "a guess, made by putting other elements into a known structure and scaling its cell", "space_group": "C2/m", "cell": {"a": 17.761, "b": 3.974, "c": 8.277, "beta": 101.55}, "sites": [["Hf", "4i", 0.1563, 0, 0.0703], ["Hf", "4i", 0.4999, 0, 0.2283], ["Sn", "2a", 0, 0, 0], ["Te", "2c", 0, 0, 0.5], ["Te", "4i", 0.3292, 0, 0.1893], ["Te", "4i", 0.3336, 0, 0.6653]]}}, "values": {"formation_energy_eV_per_atom": -0.741, "energy_above_hull_meV_per_atom": 113, "cohesive_energy_eV_per_atom": 5.01, "band_gap_eV": 0.0, "states_at_fermi_level_per_eV_per_atom": 0.38, "unenhanced_sommerfeld_coefficient_mJ_per_K2_per_mol_of_atoms": 0.9, "density_g_per_cm3": 8.7, "volume_Å3_per_atom": 28.06, "magnetic_order": "none", "formation_energy_with_spin_orbit_eV_per_atom": -0.737, "band_gap_with_spin_orbit_eV": 0.0, "states_at_fermi_level_with_spin_orbit_per_eV_per_atom": 0.39, "dimensions_of_bonding": 3, "is_polar": false, "nearest_neighbours_Å": {"Hf–Sn": 2.82, "Hf–Te": 2.83}, "neighbours": {"Hf1": "1 Sn at 2.85 Å and 5 Te (1 at 2.86, 2 at 2.89 and 2 at 2.93 Å)", "Hf2": "2 Sn at 2.82 Å and 4 Te (1 at 2.83, 2 at 2.91 and 1 at 2.93 Å) [HfTe₄, with angles of 87, 89 and 175°]", "Sn": "6 Hf (4 at 2.82 and 2 at 2.85 Å) [octahedron]", "Te1": "4 Hf at 2.91 Å", "Te2": "4 Hf (1 at 2.86 and 3 at 2.93 Å)", "Te3": "3 Hf (1 at 2.83 and 2 at 2.89 Å)"}, "shortest_distances_of_other_pairs_Å": {"Hf–Hf": 3.94, "Sn–Sn": 3.99}, "lowest_mixture_of_other_formulas": [{"formula": "HfTe2", "space_group": "P-3m1", "share_of_atoms": 0.75, "formation_energy_eV_per_atom": -0.981, "structure_is_from": "the Materials Project"}, {"formula": "Hf5Sn3", "space_group": "P6_3/mcm", "share_of_atoms": 0.16, "formation_energy_eV_per_atom": -0.472, "structure_is_from": "the Materials Project"}, {"formula": "Hf5Sn4", "space_group": "P6_3/mcm", "share_of_atoms": 0.09, "formation_energy_eV_per_atom": -0.483, "structure_is_from": "the Materials Project"}], "energy_above_that_mixture_meV_per_atom": 113}, "notes_on_the_results": {"notes": ["DFT reaches this structure both by itself and after a learned potential has taken the relaxation's first steps. No distortion of lower symmetry was looked for, except any that an order of spins or orbitals brings, so the crystal may be unstable against one.", "Through its 5 Te, Hf1 shares edges with 4 Hf, and corners with 5 Hf (Hf–Te–Hf 87 to 172°). Through its 4 Te, Hf2 shares an edge with 1 Hf, and corners with 9 Hf (Hf–Te–Hf 87 to 180°). That count leaves out Sn.", "No lower state came from starting with parallel spins."], "on_the_method": {"known_error": "On compounds with a large volume per atom in our tests, it missed measured formation enthalpies by 0.06 eV per atom and volumes by 1.7% on average. Its competing phases and elements may have used any of our builds. Put on one zero, their energies agreed within 0.13 meV per atom in nine of ten, but about one magnetic run in fifty ended in another state."}}, "run_times": {"relaxation_and_ground_state": ["The learned potential PET-MAD, first guess at the structure, which DFT may not use (10 atoms): 13 s on 4 vCPUs (AMD EPYC).", "r²SCAN+rVV10 single point, 3 runs (10 atoms): from 24 s to 38 s (both of those: 36 k-points, spin-polarised) on 4 vCPUs (Intel Xeon), summing to 95 s.", "r²SCAN+rVV10 single point, 3 runs (10 atoms): from 15 s (135 k-points, spin-polarised, light settings) to 18 s (360 k-points) on 16 vCPUs (Intel Xeon), summing to 49 s.", "r²SCAN+rVV10 relaxation, 3 runs (10 atoms): from 17 s (160 k-points, 6 steps) to 25 s (60 k-points, 7 steps) on 16 vCPUs, summing to 60 s.", "r²SCAN+rVV10 single point with band energies (10 atoms, 160 k-points, bands at 239 k-points): 17 s on 16 vCPUs (AMD EPYC).", "r²SCAN+rVV10 single point with density of states (10 atoms, 80 k-points, 640-point k-mesh for the density of states): 14 s on 16 vCPUs (AMD EPYC).", "r²SCAN+rVV10+SOC single point with density of states (10 atoms, 80 k-points, 640-point k-mesh for the density of states): 1.8 min on 16 vCPUs (Intel Xeon).", "Together these used 73 vCPU-minutes."]}}